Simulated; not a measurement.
{"material": "amorphous Sc₀.₆Al₀.₄O₁.₅ on Si", "family": "amorphous insulators on silicon, germanium and other cubic channels", "design": {"channel": "Si", "host": "Sc", "guest": "Al", "share": 0.4, "nitrogen": 0}, "what": "one cell of amorphous Sc₀.₆Al₀.₄O₁.₅", "formula": "Al18Sc28O69", "method": "Quenched from the melt with the learned potential PET-MAD, which also gave the vibrations, and relaxed with its cell in r²SCAN (our DFT code). The gap with vibrations is from one snapshot, so its difference from the gap at rest is noisy. A gap is at Γ. It passes over one filled level for every 20 anions, and up to as many empty ones that are spread over fewer than ten atoms. The number of empty levels that are passed over is 1 in r²SCAN, 0 in HSE06, and in dielectric-dependent PBE0 0 at rest and 0 in the snapshot. So those four gaps may not all end on the same level. With no empty level passed over in each, and the same filled ones, the gaps would be 4.39, 5.64, 6.71 and 6.52 eV. Our DFT code is version 0.2.0, and VASP is version 6.6.1, in our patched build r10. PET-MAD gives forces in two ways, as the gradient of its energy and by a quicker direct prediction, which needn't agree with it. This cell was quenched with the gradient, and the glasses in the method's own check against measurements with the direct forces. The optical permittivity is from r²SCAN in VASP.", "check_against_measurements": {"summary": "This method failed its check, against internal photoemission from one group on 12 channels and photoemission from seven groups on silicon. Between channels, a change in the insulator's conduction edge over the channel's valence edge was 0.68 eV off (root mean square), where 0.5 was allowed and predicting no change gives 0.70. A change of insulator was 0.69 eV off for electrons, against 0.64, and 0.87 for holes, against 0.92. Without silica, both were about twice as far off as predicting no change. Against internal photoemission, the conduction edges of insulators other than silica lay 0.5 eV too low on silicon, on average, and 0.5 eV too high on germanium. Barriers for holes were 0.7 eV too high on average, and Al₂O₃'s and HfO₂'s on silicon 0.9 to 2.3 eV too high. Nine of the alloy channels weren't compared, SiGe among them. The channel's gap, which the barrier for electrons subtracts, is unchecked, as are the density, the permittivity and the bonds.", "properties": {}}, "caveats": ["By our own rule, a cell is partly crystallised if its cations' strongest Bragg peak is over half a perfect crystal's. Glassy ones have 0.15 to 0.4 of it, and some lie between.", "The hybrid's gaps of these glasses can miss those of real films by about 2 eV either way. Silica's is 9.9 eV against a measured 8.9 (Afanas'ev and Stesmans, 2000)."], "quench_ps": 14.1, "partly_crystallised": false, "density_g_cm3": 3.395, "optical_permittivity_zz": 3.559, "gap_ev": {"r2scan": 4.515, "hse06": 5.637, "dielectric_dependent_pbe0": 6.713, "dielectric_dependent_pbe0_with_vibrations": 6.515}, "cations": {"Al": {"anions_around": 4.611, "median_bond_angstrom": 1.811}, "Sc": {"anions_around": 5.786, "median_bond_angstrom": 2.089}}, "largest_force_left_ev_angstrom": 0.022, "structure_from_learned_potential": {"lattice_angstrom": [[11.191, 0.0, 0.0], [0.0, 11.191, 0.0], [0.0, 0.0, 11.191]], "sites_fractional": [["Sc", 0.8138, 0.9249, 0.4993], ["Al", 0.4126, 0.1923, 0.042], ["Al", 0.378, 0.3241, 0.7948], ["Al", 0.9441, 0.2752, 0.4156], ["Sc", 0.6202, 0.7014, 0.458], ["O", 0.724, 0.5496, 0.4457], ["O", 0.0929, 0.3877, 0.079], ["O", 0.5452, 0.062, 0.557], ["Sc", 0.2538, 0.9627, 0.0075], ["Sc", 0.8907, 0.0549, 0.0473], ["O", 0.4974, 0.8457, 0.4632], ["O", 0.217, 0.5644, 0.3162], ["Al", 0.2126, 0.4069, 0.3373], ["O", 0.3708, 0.8878, 0.7174], ["O", 0.3696, 0.4235, 0.6617], ["O", 0.8915, 0.1135, 0.4148], ["O", 0.5034, 0.2741, 0.1384], ["O", 0.3094, 0.0989, 0.125], ["O", 0.0234, 0.7177, 0.2707], ["Al", 0.7973, 0.527, 0.1], ["O", 0.9468, 0.9337, 0.8925], ["Sc", 0.912, 0.714, 0.9089], ["Al", 0.9513, 0.3429, 0.1545], ["Al", 0.7666, 0.1302, 0.3106], ["O", 0.3557, 0.8065, 0.2283], ["O", 0.6274, 0.8657, 0.1341], ["Sc", 0.121, 0.2656, 0.9254], ["O", 0.0423, 0.7171, 0.0414], ["O", 0.0033, 0.1854, 0.1074], ["Al", 0.0268, 0.8252, 0.1561], ["O", 0.6959, 0.8107, 0.5976], ["Sc", 0.8433, 0.5048, 0.6018], ["Sc", 0.0562, 0.0579, 0.4841], ["O", 0.2412, 0.8348, 0.4307], ["O", 0.8883, 0.9012, 0.1539], ["O", 0.2825, 0.37, 0.4699], ["O", 0.7653, 0.7811, 0.3647], ["Sc", 0.5366, 0.9038, 0.6535], ["O", 0.8685, 0.0151, 0.6725], ["Sc", 0.8577, 0.6189, 0.33], ["O", 0.6822, 0.457, 0.2041], ["Sc", 0.6864, 0.2757, 0.113], ["O", 0.7534, 0.8216, 0.8763], ["Sc", 0.1596, 0.1951, 0.2037], ["Sc", 0.6049, 0.9407, 0.9686], ["O", 0.5272, 0.7381, 0.7663], ["O", 0.6609, 0.5377, 0.7053], ["O", 0.6968, 0.2057, 0.7109], ["O", 0.4522, 0.5975, 0.5223], ["Sc", 0.1018, 0.5689, 0.1605], ["Sc", 0.236, 0.8669, 0.6117], ["O", 0.2272, 0.8268, 0.8936], ["O", 0.6222, 0.9884, 0.7832], ["O", 0.1702, 0.0872, 0.9189], ["O", 0.0482, 0.479, 0.6334], ["O", 0.8314, 0.3416, 0.5122], ["Sc", 0.6866, 0.3741, 0.396], ["Sc", 0.4873, 0.752, 0.131], ["O", 0.4877, 0.4279, 0.346], ["O", 0.4826, 0.4441, 0.8555], ["O", 0.0693, 0.3318, 0.3229], ["O", 0.4439, 0.8463, 0.9777], ["O", 0.0674, 0.6286, 0.843], ["O", 0.83, 0.373, 0.0478], ["O", 0.5307, 0.6647, 0.2984], ["Sc", 0.0703, 0.7378, 0.4432], ["O", 0.7615, 0.1133, 0.1543], ["O", 0.8847, 0.6632, 0.7172], ["Al", 0.0409, 0.6234, 0.691], ["Sc", 0.3614, 0.7025, 0.3777], ["Al", 0.5646, 0.2031, 0.6246], ["O", 0.7877, 0.5787, 0.944], ["O", 0.4762, 0.2071, 0.7558], ["O", 0.1426, 0.0099, 0.6351], ["O", 0.4274, 0.0603, 0.3349], ["O", 0.9836, 0.8904, 0.4671], ["O", 0.2145, 0.3036, 0.776], ["Al", 0.4279, 0.4328, 0.5076], ["Sc", 0.2819, 0.9619, 0.2865], ["Al", 0.3845, 0.7858, 0.8417], ["Sc", 0.3726, 0.4903, 0.9884], ["O", 0.9476, 0.6174, 0.4825], ["O", 0.847, 0.2924, 0.2832], ["O", 0.5486, 0.3246, 0.5279], ["Sc", 0.7208, 0.4265, 0.8557], ["O", 0.3323, 0.3031, 0.9606], ["O", 0.1621, 0.0848, 0.3451], ["O", 0.7533, 0.0671, 0.9273], ["O", 0.3333, 0.6317, 0.8477], ["O", 0.5084, 0.0918, 0.9667], ["O", 0.7819, 0.6739, 0.1629], ["O", 0.8509, 0.3939, 0.7468], ["Al", 0.1838, 0.6793, 0.93], ["Al", 0.5422, 0.5202, 0.2319], ["Al", 0.6139, 0.1552, 0.849], ["Sc", 0.4688, 0.5639, 0.7243], ["O", 0.6337, 0.2196, 0.3255], ["O", 0.0366, 0.2338, 0.5498], ["O", 0.9302, 0.5049, 0.1993], ["O", 0.9862, 0.1958, 0.8196], ["O", 0.6474, 0.285, 0.9371], ["O", 0.6959, 0.9971, 0.3735], ["O", 0.148, 0.9239, 0.1475], ["Al", 0.7588, 0.8226, 0.2083], ["Al", 0.7981, 0.9657, 0.81], ["O", 0.4872, 0.5699, 0.0944], ["O", 0.1366, 0.7232, 0.6184], ["Al", 0.5429, 0.9939, 0.4145], ["Sc", 0.0524, 0.0348, 0.7904], ["Sc", 0.1671, 0.3556, 0.616], ["Sc", 0.45, 0.2443, 0.3023], ["Sc", 0.7067, 0.7052, 0.7478], ["Sc", 0.8719, 0.2322, 0.6787], ["O", 0.2381, 0.5934, 0.05], ["O", 0.2892, 0.3131, 0.2384]]}, "structure_after_r2scan": {"lattice_angstrom": [[11.013, -0.201, 0.386], [-0.201, 11.108, 0.02], [0.386, 0.02, 11.405]], "sites_fractional": [["Sc", 0.8022, 0.9225, 0.4628], ["Al", 0.4134, 0.1961, 0.0426], ["Al", 0.3763, 0.3227, 0.7956], ["Al", 0.9371, 0.2714, 0.4245], ["Sc", 0.6086, 0.6962, 0.4517], ["O", 0.7151, 0.552, 0.4353], ["O", 0.1058, 0.3996, 0.0874], ["O", 0.5512, 0.0646, 0.5515], ["Sc", 0.2663, 0.9674, 0.0055], ["Sc", 0.8982, 0.0602, 0.04], ["O", 0.4864, 0.8451, 0.468], ["O", 0.2224, 0.5634, 0.3193], ["Al", 0.2134, 0.4051, 0.346], ["O", 0.3705, 0.8888, 0.7172], ["O", 0.3681, 0.4191, 0.6632], ["O", 0.8785, 0.1084, 0.4194], ["O", 0.5079, 0.2699, 0.1361], ["O", 0.3092, 0.1013, 0.1327], ["O", 0.0289, 0.7239, 0.2743], ["Al", 0.8062, 0.5201, 0.1], ["O", 0.9514, 0.9322, 0.8956], ["Sc", 0.9045, 0.7116, 0.9137], ["Al", 0.9581, 0.3429, 0.1639], ["Al", 0.7639, 0.134, 0.3047], ["O", 0.3579, 0.8046, 0.2293], ["O", 0.628, 0.8537, 0.1202], ["Sc", 0.1224, 0.2645, 0.9445], ["O", 0.0385, 0.7135, 0.0434], ["O", 0.0158, 0.188, 0.112], ["Al", 0.026, 0.8245, 0.1542], ["O", 0.6964, 0.8159, 0.5805], ["Sc", 0.8393, 0.5046, 0.5987], ["Sc", 0.0431, 0.0564, 0.5066], ["O", 0.2371, 0.8328, 0.4253], ["O", 0.891, 0.9057, 0.1498], ["O", 0.2782, 0.3714, 0.4759], ["O", 0.7608, 0.7818, 0.3498], ["Sc", 0.5415, 0.9089, 0.6524], ["O", 0.8964, 0.0336, 0.69], ["Sc", 0.8588, 0.6239, 0.3258], ["O", 0.6821, 0.4507, 0.1967], ["Sc", 0.692, 0.272, 0.098], ["O", 0.7522, 0.8207, 0.8694], ["Sc", 0.158, 0.1886, 0.2195], ["Sc", 0.6052, 0.9374, 0.9643], ["O", 0.5277, 0.7417, 0.7562], ["O", 0.6639, 0.549, 0.6951], ["O", 0.6991, 0.202, 0.7051], ["O", 0.4511, 0.5947, 0.5212], ["Sc", 0.1095, 0.572, 0.17], ["Sc", 0.2496, 0.8727, 0.6004], ["O", 0.2281, 0.83, 0.8985], ["O", 0.6273, 0.988, 0.7821], ["O", 0.1768, 0.0876, 0.9253], ["O", 0.0556, 0.4856, 0.6336], ["O", 0.8243, 0.3486, 0.5097], ["Sc", 0.6872, 0.3734, 0.3916], ["Sc", 0.4801, 0.7397, 0.122], ["O", 0.4878, 0.4202, 0.3487], ["O", 0.4855, 0.4483, 0.8482], ["O", 0.0682, 0.3289, 0.3319], ["O", 0.4446, 0.8362, 0.9726], ["O", 0.0651, 0.6279, 0.8479], ["O", 0.8488, 0.3664, 0.0557], ["O", 0.5276, 0.6597, 0.2909], ["Sc", 0.0646, 0.7419, 0.4502], ["O", 0.7669, 0.1187, 0.1499], ["O", 0.8894, 0.6681, 0.7209], ["Al", 0.0453, 0.6252, 0.6999], ["Sc", 0.3553, 0.6996, 0.3727], ["Al", 0.5705, 0.2057, 0.6217], ["O", 0.7832, 0.5683, 0.9495], ["O", 0.4751, 0.206, 0.7548], ["O", 0.1538, 0.0131, 0.6329], ["O", 0.4163, 0.0567, 0.3426], ["O", 0.9739, 0.8893, 0.4737], ["O", 0.211, 0.3038, 0.7862], ["Al", 0.4287, 0.4292, 0.508], ["Sc", 0.2729, 0.9567, 0.2849], ["Al", 0.3821, 0.7854, 0.8379], ["Sc", 0.3655, 0.493, 0.9855], ["O", 0.941, 0.6126, 0.4767], ["O", 0.8492, 0.2866, 0.2904], ["O", 0.5529, 0.3305, 0.5327], ["Sc", 0.7001, 0.4401, 0.8467], ["O", 0.3341, 0.3032, 0.963], ["O", 0.1497, 0.0762, 0.3556], ["O", 0.7545, 0.0651, 0.9299], ["O", 0.3283, 0.6285, 0.8432], ["O", 0.4982, 0.0877, 0.962], ["O", 0.7962, 0.6731, 0.1537], ["O", 0.8432, 0.4008, 0.7468], ["Al", 0.1755, 0.6833, 0.9373], ["Al", 0.54, 0.5119, 0.2287], ["Al", 0.6092, 0.1536, 0.8419], ["Sc", 0.4672, 0.5671, 0.717], ["O", 0.6265, 0.2151, 0.329], ["O", 0.0247, 0.2366, 0.5609], ["O", 0.9314, 0.5038, 0.2064], ["O", 0.9861, 0.1943, 0.8465], ["O", 0.6501, 0.2845, 0.9281], ["O", 0.6848, 0.9924, 0.35], ["O", 0.1539, 0.9213, 0.1462], ["Al", 0.7556, 0.819, 0.1955], ["Al", 0.8118, 0.9688, 0.8148], ["O", 0.4828, 0.5544, 0.095], ["O", 0.1358, 0.7321, 0.6179], ["Al", 0.534, 0.9947, 0.4127], ["Sc", 0.0668, 0.0392, 0.7958], ["Sc", 0.1681, 0.3577, 0.628], ["Sc", 0.4475, 0.2371, 0.2987], ["Sc", 0.7135, 0.7198, 0.7301], ["Sc", 0.88, 0.2319, 0.7022], ["O", 0.2472, 0.614, 0.0542], ["O", 0.2904, 0.3113, 0.2463]]}, "run_times": ["r²SCAN and HSE06 on the channel's crystal in our DFT code (8 atoms): 26 s on 16 vCPUs (Intel Xeon).", "melt and quench of the insulator on the channel with PET-MAD, 10 runs (229 atoms): 673 to 4,716 s each on 16 vCPUs (AMD EPYC, Intel Xeon).", "r²SCAN relaxation of the stack in our DFT code, 10 runs (229 atoms): 93 to 217 s each on 16 vCPUs (AMD EPYC).", "melt, quench and vibrations of the glass with PET-MAD, on its energy's gradient, 6 runs (115 atoms): 2,485 to 3,586 s each on 4 vCPUs (AMD EPYC, Intel Xeon).", "r²SCAN relaxation of the glass in our DFT code, 6 runs (115 atoms): 96 to 172 s each on 16 vCPUs (AMD EPYC, Intel Xeon).", "levels of the glass in our DFT code, once with HSE06 and twice with dielectric-dependent PBE0, 6 runs (115 atoms): 283 to 730 s each on 16 vCPUs (AMD EPYC, Intel Xeon)."]}